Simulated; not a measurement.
{"formula": "Co3NiSi8", "space_group": "Pm-3m", "property": "dilute substitutional solute", "of": {"solute": "Ga"}, "method": {"name": "r²SCAN supercell, relaxed in a fixed cell and corrected for its strain", "program": "dft", "known_error": "In pure non-magnetic metals, plain r²SCAN missed 22 measured heats of solution by 0.13 eV on average and up to 0.5, 32 changes of volume by 0.6 Å³ and up to 3.8, with transition metals' the worst, and 18 bindings with a vacancy by 0.07 eV and up to 0.2, and all three heats at saturation were 0.3 to 0.7 eV too high; no compound was checked."}, "notes": ["One atom of Ga took the place of one of Si or Ni or Co in a supercell of 96 atoms that repeats every 10.6 Å, and the atoms were relaxed in the fixed cell. Each of three unlike sites was calculated.", "No site between the atoms was calculated. Each relaxation kept its starting symmetry, so a lower form with less would have been missed. Zero-point motion and the entropy of vibrations are left out."], "values": {"replaces": "Si", "heat_of_solution_from_its_element_eV": 0.33, "chemical_potential_of_the_replaced_atom_for_that_heat_from_its_element_eV": -0.3, "heat_of_solution_at_saturation_eV": 0.46, "change_of_volume_Å3_per_solute_atom": 3.3, "strongest_binding_with_a_neighbouring_vacancy_eV": 0.4, "that_vacancy_is_of": "Co"}, "structure": {"cell": {"a": 5.324}, "sites": [["Co", "3c", 0, 0.5, 0.5], ["Ni", "1a", 0, 0, 0], ["Si", "8g", 0.2521, 0.2521, 0.2521]], "relaxed_in": "r²SCAN", "starting_structure": "an ordered model of a disordered alloy, made by putting other elements into a structure from the Materials Project or the Crystallography Open Database and relaxing it with the learned potential PET-OMat"}, "ground_state": {"method": "r²SCAN", "program": "dft", "energy_above_hull_meV_per_atom": 0, "magnetic_order": "none"}, "notes_on_the_results": {"notes": ["Its heat of solution on Si is 0.33 eV, counted from α-Ga (space group Cmce). That is for the growth of the host that favours the solute most, with a chemical potential, counted from the element at 0 K, of −0.30 eV for Si, in equilibrium with solid CoNiSi₄ from the Materials Project and solid CoSi from the Materials Project. It would be 1.21 eV on Ni and 1.50 eV on Co, in the growth that favours each. So those differences aren't site preferences. In a growth in which the host is poorest in Si, the Ga prefers the site of Si to that of Ni by 1.66 eV. In a growth in which the host is poorest in Ni, the Ga prefers the site of Si to that of Ni by 0.57 eV. In a growth in which the host is poorest in Co, the Ga prefers the site of Si to that of Ni by 0.74 eV. At saturation the heat on Si is 0.46 eV, with chemical potentials, counted from the elements at 0 K, of −0.07 eV for Ga and −0.24 eV for Si, in equilibrium with solid CoSi₂ from the Materials Project, solid Ni₃Ga₇ from our own calculations and solid Ni₂Ga₃ from the Materials Project. That heat depends on how stable solid Ni₃Ga₇ really is, for which only a predicted structure was used. The higher that is, the less dissolves.", "Relaxing moves the nearest atoms: 3 Co by 0.07 Å outwards on average; 1 Ni by 0.07 Å outwards; 6 Si by 0.01 Å outwards on average. By the cell's stress and the host's bulk modulus, each atom of Ga would swell the crystal by 3.3 Å³, or 26% of a mean atom's volume. No moment was put on the solute.", "Its binding energy with a vacancy of Co at 2.30 Å is 0.40 eV, so they attract. There the Ga, which is on Si, moves 0.19 Å towards the empty site. With other neighbours it is 0.33 eV for Ni at 2.32 Å, −0.02 eV for Si at 2.64 Å and −0.03 eV for Si at 2.68 Å. Each is counted from the solute and the vacancy in cells of their own, with every cell corrected for its strain. A lone vacancy takes 1.78 eV on Co, 1.78 eV on Ni and 2.08 eV on Si, in the growth for which the heat of solution is given."]}, "run_times": {"this_property": ["Choice of a supercell: 3 s on 16 vCPUs (AMD EPYC).", "r²SCAN single point, 3 runs (12 atoms, 1,024 k-points): 12 to 16 s each on 4 vCPUs (AMD EPYC), summing to 41 s.", "r²SCAN single point, 20 runs: from 45 s (96 atoms, 3×3×3 k-mesh, spin-polarised) to 6.8 min (95 atoms, 128 k-points) on 16 vCPUs (AMD EPYC), summing to 51 min.", "r²SCAN relaxation in a fixed cell, 20 runs (3×3×3 k-mesh): from 30 s (96 atoms, 5 steps) to 3.6 min (95 atoms, 5 steps) on 16 vCPUs, summing to 30 min.", "Together these used 22 vCPU-hours.", "Its runs, timed or not, include those on the perfect crystal, but not any shared ones behind its elements' energies and its competing phases."]}}